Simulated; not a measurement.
{"formula": "MnAs4", "space_group": "C2/m", "property": "magnetic ground state among collinear orders", "method": {"name": "r²SCAN", "program": "dft", "known_error": "On metals of V to Ni other than oxides and halides in our tests, it told rightly whether a magnet has a net moment or is an antiferromagnet in 82 of 96, made strong magnets' net moments 14% too large on average, and gave moments to 13 of 22 that have no magnetic order. Its competing phases and elements may have used any of our builds. Put on one zero, their energies agreed within 0.13 meV per atom in nine of ten, but about one magnetic run in fifty ended in another state."}, "notes": ["The moments are spins alone, and a site's is that within a sphere whose radius is about 0.4 of its atom's shortest bond.", "A label such as As2 counts that element's sites, in the structure's order.", "Plain r²SCAN's moments in the antiferromagnetic metals that we tested were about right where the measured ones are large, but 1 to 2 μB too high where those are about 2 μB or less. Plain r²SCAN also gives moments, small or large, to many metals that have no magnetic order."], "caution": "Some of these results are doubtful; see the notes after them.", "structure": {"cell": {"a": 10.882, "b": 3.878, "c": 5.25, "beta": 106.35}, "sites": [["Mn", "2a", 0, 0, 0], ["As", "4i", 0.2292, 0, 0.3358], ["As", "4i", 0.4402, 0, 0.257]], "relaxed_in": "r²SCAN", "starting_structure": "a calculated one from the Alexandria database"}, "values": {"magnetic_order": "antiferromagnetic", "kind_of_order_is_decided_in_this_method": true, "net_moment_μB_per_formula_unit": 0.0, "site_moments_μB": {"Mn": [3.71, -3.71], "As2": [0.08, -0.08]}, "list_of_orders": [{"order": "the ground state's order (spins opposed in none of the Mn–Mn pairs at 3.93 Å, all at 5.25 Å and all at 5.74 Å)", "energy_meV_per_magnetic_atom": -1.5}, {"order": "parallel spins", "energy_meV_per_magnetic_atom": 0}, {"order": "spins opposed in none of the Mn–Mn pairs at 3.93 Å, none at 5.25 Å and all at 5.74 Å", "energy_meV_per_magnetic_atom": 6.4}, {"order": "spins opposed in none of the Mn–Mn pairs at 3.93 Å, all at 5.25 Å and none at 5.74 Å", "energy_meV_per_magnetic_atom": 45}, {"order": "spins opposed in all of the Mn–Mn pairs at 3.93 Å, all at 5.25 Å and half at 5.74 Å", "energy_meV_per_magnetic_atom": 123}]}, "ground_state": {"method": "r²SCAN", "program": "dft", "energy_above_hull_meV_per_atom": 76}, "notes_on_the_results": {"notes": ["By their coarse meshes of k-points, the list's energies can be several meV off.", "The crystal's relaxation began in space group P-1 with 10 atoms in the primitive cell, and ended within 0.03 Å of the higher symmetry of space group C2/m.", "Spins are parallel out to 3.88 Å, and opposed in all of the Mn–Mn pairs at 5.25 Å and in all at 5.78 Å.", "This is the lowest state found from 32 collinear starts. The list's distances and energies, per Mn, are from rougher runs with fewer k-points, on one structure close to the final one. With the two compared states relaxed and with the full k-points, this state lies 8.1 meV per Mn below parallel spins. The list leaves out further states, from +181 up."]}}